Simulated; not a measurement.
{"formula": "BaUSi2O8", "space_group": "Cmcm", "property": "Bader charges", "method": {"name": "r²SCAN, with Bader's analysis of the density", "program": "our DFT code", "known_error": "In our tests on over 100 crystals, our DFT code's and VASP's mean charges of an element differed by 0.01 e in the median, and by about 0.3 e at most, in perchlorates, where our DFT code's match a calculation with all the electrons."}, "notes": ["Sites are numbered by element in the order of the structure's list, and are given only where an element's atoms differ by 0.05 e or more.", "A Bader charge is not an oxidation state: in a salt it's usually smaller, and in an alloy it also counts how the atoms share the space.", "Our own script averages the atoms' charges, and gives any maximum of the density on a bond between two like atoms of a non-metal or metalloid to those atoms.", "The values leave out spin–orbit coupling.", "The remaining notes are on the crystal's structure and ground state.", "Where empty 5f levels set the gap, that in r²SCAN can be far narrower than a hybrid functional's, and we haven't tested it against measurement.", "With spin–orbit coupling a gap in r²SCAN is usually too narrow, so it needn't be nearer the real one than the gap without."], "values": {"mean_charges_e": {"Ba": 1.72, "U": 3.07, "Si": 3.35, "O": -1.44}, "charges_of_unlike_sites_e": {"O1": -1.7, "O2": -0.96, "O3": -1.01, "O4": -1.7, "O5": -1.53}, "mean_basin_volumes_Å3": {"Ba": 25.8, "U": 15.0, "Si": 2.7, "O": 16.6}}, "structure": {"cell": {"a": 5.693, "b": 16.42, "c": 7.656}, "sites": [["Ba", "4c", 0, 0.2901, 0.25], ["U", "4c", 0, 0.6216, 0.25], ["Si", "8f", 0, 0.0957, 0.5409], ["O", "4a", 0, 0, 0], ["O", "4c", 0, 0.5115, 0.25], ["O", "4c", 0, 0.733, 0.25], ["O", "4c", 0, 0.8935, 0.25], ["O", "16h", 0.2307, 0.1405, 0.0365]], "relaxed_in": "r²SCAN", "starting_structure": "a calculated one from the Materials Project"}, "ground_state": {"method": "r²SCAN", "program": "our DFT code", "energy_above_hull_meV_per_atom": 6, "magnetic_order": "none"}, "run_times": {"this_property": ["Our DFT code, r²SCAN single point with Bader charges (24 atoms, 120 k-points): 19 s on 16 vCPUs (AMD EPYC)."]}}